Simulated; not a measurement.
{"formula": "Pu3Zn22", "space_group": "I4_1/amd", "property": "plasma frequency and Fermi velocity", "method": {"name": "r²SCAN", "program": "The DFT code and BoltzTraP2 26.3.1", "known_error": "In our tests on 28 metals, its plasma frequencies missed the measured ones by 13% in the median and were mostly too high, most of all in the magnets Fe and FeSn, at 1.7 and 2.6 times the measured."}, "notes": ["In reality an actinide's 5f bands are much changed by spin–orbit coupling and by correlation, which are left out, so these figures are only a rough guide wherever those bands reach the Fermi level.", "These are the figures of the magnetic order that is given, and can change much with that order.", "The remaining notes are on the crystal's structure and ground state.", "A partly filled 5f shell has several states in r²SCAN, and a calculation can end in one that is up to 0.1 eV per atom above the lowest, with another gap and another ranking of the magnetic orders. In our tests, r²SCAN's volumes for metals with moments on plutonium ran from 6% too small to 10% too large.", "The ground state's moments on plutonium are the spins alone, without the orbital moments that spin–orbit coupling brings. The real moments on plutonium, and their order, may be quite different, and in many such metals they vanish.", "Spin–orbit coupling, which is left out, splits the 5f bands of plutonium, and DFT can miss strong correlation in them, so the real states at the Fermi level may be quite different.", "r²SCAN can give a metal moments that are too large, or that the real one lacks, and can choose the wrong order."], "caution": "Some of these results are doubtful; see the notes after them.", "structure": {"origin_choice": 2, "cell": {"a": 8.742, "c": 20.95}, "sites": [["Pu", "4a", 0, 0.75, 0.125], ["Pu", "8e", 0, 0.25, 0.2528], ["Zn", "8c", 0, 0, 0], ["Zn", "16h", 0, 0.0274, 0.3762], ["Zn", "16h", 0, 0.0973, 0.7381], ["Zn", "16h", 0, 0.1016, 0.1172], ["Zn", "32i", 0.2327, 0.008, 0.1889]], "relaxed_in": "r²SCAN", "starting_structure": "a measured one from the Crystallography Open Database"}, "values": {"plasma_frequency_eV": null, "rms_fermi_velocity_1e5_m_per_s": null, "resistivity_times_mean_free_path_1e-16_ohm_m2": null}, "ground_state": {"method": "r²SCAN", "program": "dft", "energy_above_hull_meV_per_atom": 0, "magnetic_order": "antiferromagnetic"}, "notes_on_the_results": {"notes": ["The sums over the Fermi surface are at 300 K, without spin–orbit coupling. The plasma frequency is Drude's, unscreened. All electrons are taken to have one mean free path λ, which isn't calculated. Correlations that make electrons heavier are left out. The figures below failed a check, so they are only a guide, and aren't given as values.", "The plasma frequency is 1.57 eV in the ab plane and 1.43 along c, with a root mean square of 1.53. The root-mean-square velocity is 1.77 × 10⁵ m/s. On their own k-mesh, these sums have 0.45 states per eV and atom at the Fermi level.", "The resistivity times λ is 39.1 × 10⁻¹⁶ Ω m² in the ab plane and 48.0 along c, with a harmonic mean of 41.6.", "These figures aren't quite converged: between the two densest k-meshes that were used, the lowest, the middle and the highest plasma frequency differ by 0.11, 0.07 and 0.09 eV, and their root mean square by 6%.", "These figures fail our check of the slopes at some points, where the interpolated ones are about 10% too shallow."]}, "run_times": {"this_property": ["r²SCAN single point with band energies, 23 runs (100 atoms, 64 k-points, spin-polarised): from 34 min (bands at 18 k-points) to 2.1 h (bands at 160 k-points) on 32 vCPUs (Intel Xeon), summing to 28 h.", "BoltzTraP2, band interpolation and Boltzmann transport, 6 runs (100 atoms): from 4 s (62 bands, 18 irreducible k-points) to 20 s (66 bands, 900 irreducible k-points) on 4 vCPUs, summing to 50 s.", "Together these used 892 vCPU-hours."]}}